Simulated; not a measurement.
{"formula": "Ca(HSeO3)2·H2O", "space_group": "P-1", "property": "lattice thermal conductivity", "of": {"temperature_K": 600}, "method": {"name": "the phonons' Boltzmann equation with three-phonon, four-phonon and isotope scattering, and wave-like tunnelling between branches, on forces from r²SCAN", "program": "The DFT code, phono3py 4.13 and FourPhonon 1.3, with our own scripts for the force constants", "known_error": "In our tests near 300 K, some in PBEsol, crystals that were too anharmonic for this method or had imaginary modes came out at 0.3 to 4 times the measured value."}, "notes": ["The crystal is taken as perfectly ordered, and any mixing of its elements on one kind of site, as in a solid solution, would usually lower the conductivity, and greatly if their masses differ widely.", "An element's sites are numbered in the order in which the structure lists them.", "Wavevectors q are in the reciprocal axes of the conventional cell.", "The remaining notes are on the crystal's structure and ground state.", "The gap in r²SCAN is typically 20 to 30% too narrow, by our tests."], "caution": "Some of these results are doubtful; see the notes after them.", "values": {"conductivity_W_per_m_K": null}, "structure": {"cell": {"a": 6.736, "b": 6.946, "c": 7.387, "alpha": 71.78, "beta": 89.44, "gamma": 88.43}, "sites": [["Ca", "2i", 0.1213, 0.2724, 0.4255], ["H", "2i", 0.0139, 0.0438, 0.1546], ["H", "2i", 0.2937, 0.7116, 0.0133], ["H", "2i", 0.3266, 0.9308, 0.8831], ["H", "2i", 0.4658, 0.7404, 0.763], ["Se", "2i", 0.1364, 0.3204, 0.9001], ["Se", "2i", 0.3438, 0.7529, 0.4617], ["O", "2i", 0.0938, 0.579, 0.1493], ["O", "2i", 0.1076, 0.1573, 0.1414], ["O", "2i", 0.1442, 0.1429, 0.7859], ["O", "2i", 0.1904, 0.9155, 0.5214], ["O", "2i", 0.2079, 0.5442, 0.543], ["O", "2i", 0.3953, 0.7989, 0.9346], ["O", "2i", 0.4731, 0.2894, 0.3549]], "relaxed_in": "r²SCAN", "starting_structure": "a calculated one from the Materials Project"}, "ground_state": {"method": "r²SCAN", "program": "dft", "energy_above_hull_meV_per_atom": 0, "magnetic_order": "none"}, "notes_on_the_results": {"notes": ["The conductivity isn't settled, since the calculation gives its phonons a mean width of 20.3% of their frequencies, counting none as over 100%, which is too wide for the method, whose limit is 8%. That width may be the method's error, since the crystal has stiff bonds, with phonons up to 3491 cm⁻¹, and where such bonds swing, as in a molecular ion, this method can overstate four-phonon scattering. Without four-phonon scattering, whose calculated rates are unsure once they are so high, the mean width would be 6.6%. The fitted force constants give no imaginary phonon.", "The solution itself came to 1.56 W/(m K), as a mean over directions. That and the figures below may be far off, and count as no values. In our tests, crystals that were too anharmonic mostly came out at 0.4 to 0.9 times their measured conductivities, but CuI at 4 times. The force constants were fitted to the forces in 142 randomly displaced supercells, with Born charges found by perturbation theory with r²SCAN.", "By direction, the solution came to 1.40 W/(m K) along a, 1.79 along b and 1.40 along c, and its principal values are 1.22, 1.56 and 1.89. The lowest lies 44° from a.", "The heat capacity is 2.78 MJ/(m³ K). In displacements as large as classical thermal motion's, the cubic forces are 25% of the harmonic ones. The strongest bonds set that figure, which says little of a loosely held atom. Over all the modes, most of which carry little heat, the phonons' widths are on average 20.3% of their frequencies, and would be 6.6% without four-phonon scattering. Four-phonon collisions make 33% of the scattering of those that carry the heat.", "Half of the heat is carried by phonons below 46 cm⁻¹, and nine tenths below 110, in a spectrum that reaches 3491 and whose widest gap runs from 1692 to 2458. Half is carried by free paths of over 6.6 nm, in modes that hold 0.48% of the heat capacity. Half is carried by phonons that are faster than 2.3 km/s, and half by those that live longer than 2.3 ps. These medians follow whichever modes still carry the heat, so more scattering can raise them.", "By frequency, in steps of 25 cm⁻¹ from zero, the shares of the heat are 19, 45, 19, 6, 2, 1, 1, 1 and 1%, with 5% above 225. By branch, counted from the lowest at each wavevector, the first 6 carry 28, 29, 24, 2, 2 and 2%, and the other 78 together 14%.", "These are the 8 modes with the largest shares of the heat on this mesh of 175 wavevectors, each with its number of equivalent wavevectors, its frequency, speed and lifetime, and their joint share: branch 2 at q = (1/7, 0, 0), ×2, 17 cm⁻¹, 2.4 km/s, 14 ps, 3.4%; branch 3 at q = (1/7, 0, 0), ×2, 30 cm⁻¹, 3.9 km/s, 4.8 ps, 3.1%; branch 2 at q = (0, 1/5, 0), ×2, 25 cm⁻¹, 2.6 km/s, 6.8 ps, 3.1%; branch 2 at q = (0, 0, 1/5), ×2, 22 cm⁻¹, 2.4 km/s, 8.0 ps, 2.8%; branch 3 at q = (0, 1/5, 0), ×2, 47 cm⁻¹, 4.1 km/s, 2.5 ps, 2.7%; branch 1 at q = (0, 1/5, 0), ×2, 23 cm⁻¹, 2.3 km/s, 7.7 ps, 2.7%; branch 3 at q = (0, 1/5, 1/5), ×2, 53 cm⁻¹, 4.0 km/s, 2.6 ps, 2.7%; branch 1 at q = (0, 0, 1/5), ×2, 18 cm⁻¹, 2.0 km/s, 11 ps, 2.7%. The modes nearest Γ also stand for the longer waves that the mesh misses, so their shares, and those of the lowest frequencies, depend on the mesh. The four-phonon rates are sampled at random, so the lifetime and share of a mode that is scattered mostly that way can be far off.", "It would be 18% higher without four-phonon scattering, the same with one isotope of each element, and the same by relaxation times. Tunnelling between modes gives 71% of it, or 1.1 W/(m K), which is left out of the shares of the heat above. Our own correction for the longest sound waves, which phono3py's mesh samples poorly, gives 6% of the conductivity. In grains of 100 nm, whose walls scatter every phonon, it is 1.51 W/(m K), or 97% as much. That includes 1.1 W/(m K) of tunnelling, which was calculated again with the walls' scattering added to the modes' widths. Of the heat in those grains, tunnelling aside, half is carried below 47 cm⁻¹ and nine tenths below 120, and the lowest three branches carry 78%. With tunnelling, the conductivity within such a grain is 1.36 W/(m K) along a, 1.75 along b and 1.36 along c. Tunnelling isn't calculated again for the mean values without four-phonon scattering and with one isotope of each element, but is held at 1.1 W/(m K).", "By the fitted force constants, the lowest optical mode at Γ is 72 cm⁻¹, with 61% of its kinetic energy on Se (58% on Se2) and 37% on O (14% on O7 and 12% on O6); and the lowest mode of the waves that double the cell, at q = (1/2, 0, 0), is 33 cm⁻¹, with 47% of its kinetic energy on Se (33% on Se1 and 14% on Se2), 35% on O and 16% on Ca. Under 40 cm⁻¹ the fit can be off by tens of cm⁻¹, and can hide a weak instability. A mode can be low because its atoms are heavy, so these shares needn't show which atom is held most loosely.", "At 600 K its phonons are strongly damped. Heat then also shifts their frequencies, which is left out, and can change the value by a third or more. The widths and the four-phonon share may be too high, and the conductivity too low, since the crystal has stiff bonds, with phonons up to 3491 cm⁻¹, and where such bonds swing, as in a molecular ion, this method can overstate four-phonon scattering. Hydrogen's zero-point motion is large, and its effect on the force constants is left out. In our test, r²SCAN gave LiH 1.5 times its measured conductivity, and NaH 3 times a pressed pellet's.", "A separate calculation of its harmonic spectrum, by frozen waves, found no imaginary mode at its own wavevectors."]}, "run_times": {"this_property": ["Drawing of randomly displaced supercells: 7 s on 4 vCPUs (AMD EPYC).", "r²SCAN single point, 146 runs: from 5 s (84 atoms, 4 k-points) to 45 s (140 atoms, 4 k-points) on 16 vCPUs, summing to 28 min.", "r²SCAN DFPT permittivity and Born charges with their ground state (28 atoms, 36 k-points, further k-points of its own for the field's response): 16 s on 16 vCPUs (AMD EPYC).", "phono3py and FourPhonon, phonon Boltzmann transport with three-phonon scattering and randomly sampled four-phonon processes, after a fit of force constants to given forces (28 atoms, 175 three-phonon q-points): 18 min on 32 vCPUs (Intel Xeon).", "Together these used 17 vCPU-hours."]}}